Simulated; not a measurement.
{"formula": "Cu6Au12Ge", "space_group": "R-3", "property": "Bader charges", "method": {"name": "r²SCAN, with Bader's analysis of the density", "program": "our DFT code", "known_error": "In our tests on over 100 crystals, our DFT code's and VASP's mean charges of an element differed by 0.01 e in the median, and by about 0.3 e at most, in perchlorates, where our DFT code's match a calculation with all the electrons."}, "notes": ["Sites are numbered by element in the order of the structure's list, and are given only where an element's atoms differ by 0.05 e or more.", "A Bader charge is not an oxidation state: in a salt it's usually smaller, and in an alloy it also counts how the atoms share the space.", "Our own script averages the atoms' charges, and gives any maximum of the density on a bond between two like atoms of a non-metal or metalloid to those atoms.", "Electrons between the atoms, as in an electride, count as an atom's unless the density has a maximum there.", "The values leave out spin–orbit coupling."], "structure": {"cell": {"a": 12.307, "c": 6.868}, "sites": [["Cu", "18f", 0.0319, 0.2828, 0.3299], ["Au", "18f", 0.0025, 0.1389, 0.6614], ["Au", "18f", 0.0624, 0.5571, 0.6715], ["Ge", "3a", 0, 0, 0]], "relaxed_in": "r²SCAN", "starting_structure": "a calculated one from the Alexandria database"}, "values": {"mean_charges_e": {"Cu": 0.37, "Au": -0.23, "Ge": 0.52}, "charges_of_unlike_sites_e": {"Au1": -0.2, "Au2": -0.25}, "mean_basin_volumes_Å3": {"Cu": 11.5, "Au": 18.1, "Ge": 14.5}}, "ground_state": {"method": "r²SCAN", "program": "our DFT code", "energy_above_hull_meV_per_atom": 62, "magnetic_order": "none"}, "run_times": {"this_property": ["Our DFT code, r²SCAN single point with Bader charges (19 atoms, 320 k-points): 38 s on 16 vCPUs (Intel Xeon)."]}}